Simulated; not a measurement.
{"formula": "RuMo2Se4", "space_group": "P-1", "property": "point defect", "of": {"defect": "Br on Se's site", "site": ["Se", "2i", 0.2769, 0.7873, 0.7835]}, "method": {"name": "HSE06 supercell at one k-point, with the atoms held where r²SCAN left them after a search in PBEsol, and corrected for its size", "program": "VASP 6.6.1, with our DFT code for the band gap and the permittivities, and pydefect 0.10.1 for the correction"}, "notes": ["Only the nearest neighbours are listed, so longer bonds may be left out.", "A shallow level's depth isn't the hybrid's own, since the model takes its mass and permittivity from the study in r²SCAN."], "caution": "Some of these results are doubtful; see the notes after them.", "structure": {"cell": {"a": 6.705, "b": 6.709, "c": 6.814, "alpha": 92.14, "beta": 94.38, "gamma": 94.02}, "sites": [["Ru", "2i", 0.0504, 0.4108, 0.238], ["Mo", "2i", 0.0845, 0.7625, 0.448], ["Mo", "2i", 0.2633, 0.4589, 0.5906], ["Se", "2i", 0.1222, 0.285, 0.8825], ["Se", "2i", 0.2304, 0.1311, 0.3809], ["Se", "2i", 0.2769, 0.7873, 0.7835], ["Se", "2i", 0.3705, 0.6265, 0.2716]], "relaxed_in": "r²SCAN", "starting_structure": "a calculated one from the Materials Project"}, "values": {"host_band_gap_eV": 0.91, "stable_charges": [1, 0], "transition_levels": [{"charges": "+1/0", "above_valence_band_eV": 0.88, "below_conduction_band_eV": 0.03, "kind": "shallow donor"}]}, "ground_state": {"method": "r²SCAN", "program": "our DFT code", "energy_above_hull_meV_per_atom": 0, "magnetic_order": "none"}, "notes_on_the_results": {"notes": ["Charges from +1 to −1 were calculated, in a supercell of 56 atoms whose images lie 10.9 Å apart. There, at one mean-value k-point, away from Γ, VASP relaxed twelve defect structures with PBEsol, and then, with r²SCAN, the best at each charge that the defect held. A relaxation stops, often at its first step in the second functional, once it is predicted to gain under 4 meV more in the first or 8 meV in the second, and that gain is counted. One that runs out of steps may have up to 50 meV left. The size correction (after Kumagai and Oba) uses a static permittivity of 13.6 to 18.0 by axis. Of three sites it is on the one that is lowest at a charge of +1, by 0.30 and 0.35 eV in PBEsol. Its other charges were started only there, and on another site its levels may differ. Of the four sites that Se has, only three were calculated.", "VASP then ran HSE06 on two of the defect's structures and on the perfect cell, with the atoms held. Those are the states that were stable in r²SCAN or might become so, and the hybrid hasn't tested any other charge. The valence-band top is the perfect cell's highest level, moved by r²SCAN's step from its k-point to the true top, and the gap of 0.9 eV is HSE06's by our DFT code.", "As the Fermi level rises through the gap, the defect's charge goes from +1 to 0. (+1/0) is shallow: no deeper state of its electron was found, and a hydrogen-like model with a calculated band mass of 0.61 free-electron masses binds it by roughly 0.034 eV. No negative state was found to be stable in the gap.", "Counting from the valence-band top, the study from r²SCAN's energies, in the same gap, has (+1/0) shallow, about 0.034 eV from the conduction-band bottom by a hydrogen-like model.", "At a charge of +1, it has 1 Ru at 2.53 Å and 2 Mo at 2.60 Å, where Se had 1 Ru at 2.48 Å and 2 Mo at 2.52 Å.", "This method can miss carriers that trap themselves on low-spin Co in its oxides, so it may miss one on Ru here, and a shallow level may in truth be deep. At a charge of −1 the extra electrons spread widely from each of the search's usual starting structures that settled in PBEsol, whose conduction band lies too low. So four distorted starting structures were relaxed again at a k-point where that band lies 0.21 eV higher. None gave a settled structure with those electrons localised in the gap. A DX centre isn't ruled out.", "The remaining notes are on the crystal's structure and ground state.", "At its size, the gap in r²SCAN is typically 20 to 40% too narrow, by our tests, and can be under half the real one."], "on_the_method": {"known_error": "Twenty donors' levels were 0.13 eV from measured ones on average, but the eight deeper than 0.1 eV were 0.3 off and the worst 1.2."}}, "run_times": {"this_property": ["Our DFT code, r²SCAN single point (14 atoms, 36 k-points): 13 s on 4 vCPUs (AMD EPYC).", "Our DFT code, HSE06 single point with band energies (14 atoms, 48 k-points, bands at 1 k-point): 6.0 min on 16 vCPUs (AMD EPYC).", "Our DFT code, HSE06 single point (14 atoms, 48 k-points): 3.4 min on 16 vCPUs (Intel Xeon).", "Our DFT code, r²SCAN single point with band energies (14 atoms, 72 k-points, bands at 4 k-points): 12 s on 16 vCPUs (Intel Xeon).", "Our DFT code, r²SCAN DFPT Γ-point phonons, permittivity and Born charges with their ground state (14 atoms, 128 k-points, further k-points of its own for the field's response): 6.6 min on 16 vCPUs (AMD EPYC).", "pydefect, finite-size charge corrections, 12 runs: 2 to 3 s each on 4 vCPUs (AMD EPYC), summing to 33 s.", "Its runs, timed or not, include those on the perfect crystal, and the semilocal search for the defect's structures."]}}